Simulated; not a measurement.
{"formula": "SrB2O4", "space_group": "Pbcn", "property": "point defect", "of": {"defect": "Si on B's site"}, "method": {"name": "DD-RSH-CAM supercell at one k-point, with the atoms held where r²SCAN left them after a search in PBEsol, and corrected for its size", "program": "VASP 6.6.1, with our DFT code for the band gap and the permittivities, and pydefect 0.10.1 for the correction", "known_error": "Seventeen donors' levels were 0.19 eV from measured ones on average, but the six deeper than 0.1 eV were 0.4 off and the worst 1.7."}, "notes": ["Charges from +1 to −1 were calculated, in a supercell of 112 atoms whose images lie 10.9 Å apart. There, at one mean-value k-point, away from Γ, VASP relaxed nine defect structures with PBEsol, and then, with r²SCAN, the best at each charge that the defect held. A relaxation stops, often at its first step in the second functional, once it is predicted to gain under 4 meV more in the first or 8 meV in the second, and that gain is counted. One that runs out of steps may have up to 50 meV left. The size correction (after Kumagai and Oba) uses a static permittivity of 5.4 to 7.4 by axis.", "Only the nearest neighbours are listed, so longer bonds may be left out.", "In our tests on nine oxides of Zn, Cd or main-group metals, DD-RSH-CAM's gap was always wider than the measured one, by 0.7 eV on average. So this gap may be too wide, and levels may lie nearer one edge or both than is given.", "The remaining notes are on the crystal's structure and ground state.", "A real form can lie above another if it is made at high pressure or temperature. DFT can also misrank two forms, as r²SCAN puts rutile above anatase, and hcp Co above bcc.", "The gap in r²SCAN is typically 20 to 30% too narrow, by our tests."], "caution": "Some of these results are doubtful; see the notes after them.", "structure": {"cell": {"a": 12.033, "b": 4.343, "c": 6.583}, "sites": [["Sr", "4c", 0, 0.2382, 0.25], ["B", "8d", 0.1943, 0.3305, 0.6262], ["O", "8d", 0.091, 0.2364, 0.5944], ["O", "8d", 0.2112, 0.3503, 0.1471]], "relaxed_in": "r²SCAN", "starting_structure": "a measured one from the Crystallography Open Database"}, "values": {"host_band_gap_eV": 9.38, "stable_charges": [1, -1], "transition_levels": [{"charges": "+1/-1", "above_valence_band_eV": 6.51, "below_conduction_band_eV": 2.87}]}, "ground_state": {"method": "r²SCAN", "program": "our DFT code", "energy_above_hull_meV_per_atom": 7, "magnetic_order": "none"}, "notes_on_the_results": {"notes": ["VASP then ran DD-RSH-CAM on three of the defect's structures and on the perfect cell, with the atoms held. Those are the states that were stable in r²SCAN or might become so, and the hybrid hasn't tested any other charge. The valence-band top is the perfect cell's highest level, moved by r²SCAN's step from its k-point to the true top, and the gap of 9.4 eV is DD-RSH-CAM's by our DFT code. DD-RSH-CAM's share of exact exchange falls from 100% at short range to 38% at long range, which is the inverse of the crystal's electronic permittivity, and is half way between at 0.3 Å.", "As the Fermi level rises through the gap, the defect's charge goes from +1 to −1. (+1/−1) lies 6.51 eV above the valence-band top and 2.87 eV below the conduction-band bottom. It takes more than one electron at once (negative U), and there the charge 0 lies 0.23 eV higher.", "Counting from the valence-band top, the study from r²SCAN's energies, in HSE06's gap of 6.8 eV, has (+1/−1) at 4.48 eV. That puts (+1/−1) 2.35 eV below HSE06's conduction-band bottom.", "At a charge of +1, it has 4 O at 1.56 to 1.75 Å, where B had 3 O at 1.33 to 1.41 Å, and lies 0.6 Å off the site, and one O atom has moved 0.9 Å towards the defect's site. At a charge of −1, it has 3 O at 1.63 to 1.69 Å, where B had 3 O at 1.33 to 1.41 Å, and lies 0.8 Å off the site.", "At a charge of 0, DD-RSH-CAM leaves a force of 0.8 eV/Å, net of any in the perfect cell, on an atom of a localised state that misses being stable by 0.23 eV, so that state might gain up to some tenths of an eV by relaxing.", "The remaining notes are on the crystal's structure and ground state.", "The crystal lies 7 meV per atom above another structure of this formula, one built by analogy with a form of SrB₂S₄, in space group P2_1/c."]}, "run_times": {"this_property": ["Our DFT code, r²SCAN DFPT permittivity and Born charges with their ground state (28 atoms, 24 k-points, further k-points of its own for the field's response): 3 s on one H100 GPU.", "Our DFT code, RPA@r²SCAN dielectric matrix at one q-point with its ground state (28 atoms, 2 k-points, 1,435 empty bands, 150 eV screening cutoff): 40 s on 16 vCPUs (AMD EPYC).", "Our DFT code, DD-RSH-CAM single point (28 atoms, 30 k-points): 67 s on 16 vCPUs (AMD EPYC).", "Our DFT code, DD-RSH-CAM's screened stand-in single point with band energies (28 atoms, 30 k-points, bands at 1 k-point): 95 s on 16 vCPUs (AMD EPYC).", "Our DFT code, r²SCAN single point (28 atoms, 24 k-points): 12 s on 4 vCPUs (Intel Xeon 6975P-C).", "Our DFT code, HSE06 single point with band energies (28 atoms, 30 k-points, bands at 1 k-point): 88 s on 16 vCPUs (AMD EPYC).", "Our DFT code, r²SCAN single point with band energies (28 atoms, 64 k-points, bands at 4 k-points): 18 s on 4 vCPUs (AMD EPYC).", "Our DFT code, r²SCAN DFPT Γ-point phonons, permittivity and Born charges with their ground state (28 atoms, 24 k-points, further k-points of its own for the field's response): 5 s on one H100 GPU.", "pydefect, finite-size charge corrections, 10 runs: 2 to 5 s each on 4 vCPUs (AMD EPYC), summing to 32 s.", "Its runs, timed or not, include those on the perfect crystal, and the semilocal search for the defect's structures."]}}